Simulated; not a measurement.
{"formula": "Ca3Cu6Si2", "space_group": "Im-3m", "property": "phonon-limited electrical resistivity", "method": {"name": "An attempt at harmonic phonons and their coupling to each spin's electrons by linear response in PBEsol, without spin–orbit coupling", "program": "dft", "known_error": "It leaves out magnons and disorder of the spins, and in our tests it gave 0.24 to 0.79 times the measured resistivities of seven magnets that are ordered at 300 K, and Fe's current a polarisation of 21%, against 77% measured in a film (arXiv:2412.20531)."}, "notes": ["It's in PBEsol since we don't run r²SCAN's linear response on magnets."], "caution": "The crystal's structure or ground state is in some doubt; see the notes after the results.", "values": {"resistivity_300K_microohm_cm": null}, "structure": {"cell": {"a": 8.999}, "sites": [["Ca", "12e", 0.2814, 0, 0], ["Cu", "24h", 0, 0.3287, 0.3287], ["Si", "8c", 0.25, 0.25, 0.25]], "relaxed_in": "r²SCAN", "starting_structure": "a calculated one from the Alexandria database"}, "ground_state": {"method": "r²SCAN", "program": "dft", "energy_above_hull_meV_per_atom": 23, "magnetic_order": "ferromagnetic", "kind_of_order_is_decided_in_this_method": false}, "notes_on_the_results": {"notes": ["No value is given. Its moments change by 100% with the smearing and k-points of the linear response, so they are too fragile for it. For the linear response, the crystal was first relaxed again in PBEsol, where its volume is 2.2% smaller. The moments within its atoms' spheres are 18% below the ground state's, and its net moment is 0.35 μB per formula unit, against the ground state's 0.44.", "The remaining notes are on the crystal's structure and ground state.", "The magnetic order is undecided, since a rougher run with opposed spins, which are slight within the atomic spheres, ended near or below parallel spins and wasn't followed up. DFT often gives a metal weak moments that the real one lacks, so this one's may not be real."]}, "run_times": {"this_property": ["PBEsol single point (22 atoms, 3×3×3 k-mesh, spin-polarised): 11 s on 4 vCPUs (Intel Xeon).", "PBEsol single point (22 atoms, 7×7×7 k-mesh, spin-polarised): 27 s on 16 vCPUs (Intel Xeon).", "PBEsol relaxation (22 atoms, 5×5×5 k-mesh, spin-polarised, 7 steps): 22 s on 16 vCPUs (Intel Xeon).", "PBEsol DFPT electron–phonon coupling with its ground state and Boltzmann resistivity, out of memory (22 atoms, 4×4×4 k-mesh, 2×2×2 q-mesh, spin-polarised): 2.2 h on 60 vCPUs (Intel Xeon).", "Together these used 133 vCPU-hours."]}}